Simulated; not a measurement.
{"formula": "C7H6ClN3", "space_group": "P2_1/c", "property": "relaxed structure and formation energy", "method": {"name": "r²SCAN+rVV10", "program": "dft", "known_error": "On molecular and organic crystals with hydrogen in our tests, none with a Hubbard U, it put 14 formation energies 0.1 eV per atom below their measured enthalpies, and made volumes 5% too small, on average. Its competing phases and elements may have used any of our builds. Put on one zero, their energies agreed within 0.13 meV per atom in nine of ten, but about one magnetic run in fifty ended in another state."}, "notes": ["The hull is built from a list of measured and predicted phases of these elements, in the same method. Most of those were relaxed by a learned potential and then loosely by DFT, which in a few left the potential's cell as it was.", "The formation energy leaves out zero-point energy, which matters with so much hydrogen.", "The cohesive energy is relative to free atoms, and not to free molecules.", "An organic compound can lie far above the hull and still keep, since its bonds change only over high barriers.", "The groups are judged by their atoms' distances, and leave out bonds to metals.", "A label such as C1 counts that element's sites, in the structure's order.", "The formation energy is relative to graphite, H₂ molecules, N₂ molecules and Cl₂ molecules.", "Our list of phases has no other structure of this formula, so none was compared.", "In a crystal of molecules, the gap in r²SCAN+rVV10 was typically 35 to 45% narrower than by G₀W₀ in our tests."], "values": {"formation_energy_eV_per_atom": 0.023, "energy_above_hull_meV_per_atom": 340, "cohesive_energy_eV_per_atom": 4.9, "band_gap_eV": 3.09, "gap_is_direct": true, "least_direct_gap_eV": 3.09, "density_g_per_cm3": 1.6, "volume_Å3_per_atom": 10.23, "magnetic_order": "none", "covalent_groups_of_non_metals_per_formula_unit": {"C7H6ClN3": 1}, "dimensions_of_bonding": 0, "is_polar": false, "nearest_neighbours_Å": {"C–H": 1.08, "N–N": 1.29, "C–N": 1.36, "C–Cl": 1.82}, "neighbours": {"C1": "2 H at 1.09 Å (113° apart), 1 N at 1.41 Å and 1 Cl at 1.82 Å (N–C–Cl 111°)", "C2 and C3": "1 N at 1.36 to 1.38 Å and 2 C at 1.39 to 1.40 Å", "C4, C5, C6 and C7": "1 H at 1.08 Å and 2 C at 1.38 to 1.41 Å (C–C–C 116 to 122°)", "H1, H2, H3, H4, H5 and H6": "1 C at 1.08 to 1.09 Å", "N1": "2 N at 1.29 and 1.36 Å (109° apart)", "N2": "2 C at 1.36 and 1.41 Å and 1 N at 1.36 Å", "N3": "1 N at 1.29 Å and 1 C at 1.38 Å (N–N–C 109°)", "Cl": "1 C at 1.82 Å"}, "lowest_mixture_of_other_formulas": [{"formula": "NH4Cl", "space_group": "P-43m", "share_of_atoms": 0.353, "formation_energy_eV_per_atom": -0.706, "structure_is_from": "the Materials Project"}, {"formula": "C", "share_of_atoms": 0.353}, {"formula": "C3H6N6", "space_group": "P2_1/c", "share_of_atoms": 0.294, "formation_energy_eV_per_atom": -0.23}], "energy_above_that_mixture_meV_per_atom": 340}, "structure": {"cell": {"a": 7.176, "b": 9.469, "c": 10.776, "beta": 108.17}, "sites": [["C", "4e", 0.0749, 0.1767, 0.4573], ["C", "4e", 0.2091, 0.0776, 1.0009], ["C", "4e", 0.227, 0.5272, 0.4133], ["C", "4e", 0.2715, 0.0584, 0.1357], ["C", "4e", 0.3075, 0.6589, 0.4586], ["C", "4e", 0.3538, 0.5718, 0.6789], ["C", "4e", 0.3706, 0.679, 0.5923], ["H", "4e", 0.0429, 0.6302, 0.1216], ["H", "4e", 0.0421, 0.1809, 0.5492], ["H", "4e", 0.2548, 0.1394, 0.2025], ["H", "4e", 0.318, 0.7412, 0.3914], ["H", "4e", 0.408, 0.5913, 0.783], ["H", "4e", 0.434, 0.7204, 0.1318], ["N", "4e", 0.0931, 0.1528, 0.7944], ["N", "4e", 0.1223, 0.1872, 0.922], ["N", "4e", 0.1537, 0.0256, 0.7886], ["Cl", "4e", 0.2815, 0.0561, 0.4836]], "relaxed_in": "r²SCAN+rVV10", "before_relaxation": {"source": "a measured one from the Crystallography Open Database", "space_group": "P2_1/c", "cell": {"a": 7.508, "b": 9.604, "c": 10.984, "beta": 108.49}, "sites": [["C", "4e", 0.084, 0.1753, 0.4568], ["C", "4e", 0.2084, 0.0795, 0.9981], ["C", "4e", 0.2235, 0.5232, 0.4134], ["C", "4e", 0.2688, 0.0596, 0.1309], ["C", "4e", 0.3011, 0.6533, 0.4584], ["C", "4e", 0.3451, 0.5681, 0.6715], ["C", "4e", 0.3611, 0.673, 0.5873], ["H", "4e", 0.0195, 0.6369, 0.1122], ["H", "4e", 0.0453, 0.181, 0.5329], ["H", "4e", 0.258, 0.1284, 0.1877], ["H", "4e", 0.3111, 0.7231, 0.4023], ["H", "4e", 0.3884, 0.586, 0.7592], ["H", "4e", 0.414, 0.7419, 0.1204], ["N", "4e", 0.096, 0.1554, 0.7961], ["N", "4e", 0.1263, 0.1887, 0.9221], ["N", "4e", 0.1527, 0.0284, 0.7902], ["Cl", "4e", 0.2837, 0.0621, 0.4876]]}}, "measured": ["Measured at an unlisted temperature: a = 7.508 Å, b = 9.604 Å, c = 10.984 Å and β = 108.49° (Zhu et al., Acta Crystallographica E, 2010; COD 2228315). The relaxed volume is 7.4% smaller. In the measured cell, the relaxed fractional coordinates put every atom but H within 0.10 Å of its measured place, and every H within 0.27 Å. A measured place of H is often rough, above all where it was found with X-rays, which hardly see H and put it too near the atom that it is bonded to."], "notes_on_the_results": {"notes": ["DFT reaches this structure both by itself and after a learned potential has taken the relaxation's first steps. No distortion of lower symmetry was looked for, except any that an order of spins or orbitals brings, so the crystal may be unstable against one.", "Its volume ends 7% smaller than in the measured structure from which it began. The calculation leaves out thermal and zero-point expansion.", "The strongest bonds, judged by their lengths, form separate C₇H₆N₃Cl groups, and the shortest contact between those is H–H at 2.18 Å. Between atoms other than H it is Cl–Cl at 3.22 Å.", "No moments survive from a start with parallel spins.", "The band gap is direct, at the zone-boundary point k = (0.5, 0, 0). Here k is in the reciprocal axes of the conventional cell."]}, "run_times": {"relaxation_and_ground_state": ["The learned potential PET-MAD, first guess at the structure, which DFT may not use (68 atoms): 28 s on 4 vCPUs (AMD EPYC).", "r²SCAN+rVV10 single point, 2 runs (68 atoms, 12 k-points, spin-polarised): 12 to 29 s each on 16 vCPUs.", "r²SCAN+rVV10 relaxation, 5 runs (68 atoms): from 23 s (20 k-points, 2 steps) to 59 s (12 k-points, 15 steps) on 16 vCPUs (Intel Xeon), summing to 3.0 min.", "r²SCAN+rVV10 single point with band energies, 3 runs (68 atoms, 20 k-points): from 19 s (bands at 10 k-points) to 30 s (bands at 63 k-points) on 16 vCPUs (Intel Xeon), summing to 71 s.", "Together these used 80 vCPU-minutes."]}}